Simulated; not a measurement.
{"material": "amorphous SiO₂/largely crystalline HfO₂ with an oxide layer of Hg, at 10.9×10¹⁴ cations/cm²", "family": "thinner and thicker dipole layers between amorphous silica and largely crystalline hafnia", "design": {"dopant": "Hg", "codopant": null, "share": 50, "cations": 12}, "added_cations_1e14_per_cm2": {"Hg": 10.88}, "method": "Learned potentials made this structure. NEP89 quenched the two films, and PET-MAD relaxed them, and then, with every mass set to 25 u, melted the middle of the stack at 5000 K, held it at 3200 K for 4.5 ps, cooled it to 1400 K in 9 ps and then to 100 K, and relaxed it. r²SCAN at 500 eV (PAW, Γ point, dipole correction) then relaxed it for up to 12 steps, towards 0.12 eV/Å. Atoms tagged 0 stayed where the potentials put them, and those tagged 2 moved as one body. The undoped stacks' and crystalline oxides' values were calculated beforehand in the DFT code, with the same PAW files. A threshold shift is the vacuum step of a blank, which is the same stack with a layer of HfO₂, less this stack's. The blank's layer has as many cations as this one. What HSE06 adds to the blank is taken from a blank with eight. No cell was tested for whether bonds still join the silica to the hafnia.", "check_against_measurements": "At this dose the method failed its check. With La, Al and Y, mean shifts from the blank were 0.37 V off, where predicting no shift gives 0.29, though the three came out in the measured order. From the stack with no layer, which wasn't the check's zero, they were 0.20 V off. The measured values were interpolated or scaled from other doses, and the other elements and quantities are unchecked at this one. No measured shift was compared for Hg.", "limits": "There is no silicon channel, gate metal or fixed charge, and the layer was put at the interface by hand. The potentials have no explicit long-range electrostatics. PET-MAD's energies favour large dipoles more than r²SCAN's do, so it probably exaggerates differences between layers. The slab's free faces can set its gap. The melt's height is fixed by an assumed volume for each oxide, which the added thickness mostly repeats.", "note": "This is one small glass. Its step scatters from glass to glass by 0.6 to 1.2 V, depending on the layer, so only the mean of many is a prediction. A state's shares are as the DFT code divides it among the atoms, and another division would give other shares.", "zero_of_the_shifts": "The blank only adds HfO₂ to HfO₂, which should shift nothing, yet its vacuum step lies 0.41 ± 0.05 V from that of the stack with no layer, for an unknown cause. So the zero of these shifts is unsure by about that much, and those from the blank were mostly more negative than the measured ones.", "r2SCAN": {"vacuum_step_hafnia_less_silica_eV": -0.327, "slab_gap_eV": 1.622, "highest_filled_state_shares": {"Si": 0.0, "O": 0.77, "Hf": 0.04, "Hg": 0.19}, "lowest_empty_state_shares": {"Si": 0.04, "O": 0.53, "Hf": 0.01, "Hg": 0.42}, "threshold_shift_V": -0.719, "largest_force_left_eV_per_angstrom": 0.104, "dopants": {"Hg": {"effective_coordination_number": 2.55, "oxygen_bond_angstrom": 2.078, "share_of_its_oxygens_on_Si": 0.57, "share_of_its_oxygens_on_Hf": 0.39}}, "Si_O_Si_bridges": 39, "oxygens_on_one_Si": 17, "O_O_bonds": 0}, "structure_from_the_learned_potentials": {"cell_angstrom": [10.5, 10.5, 30.0], "elements": "Si O O Si Si Si Si O O Si Si O Si O O O O O O Si O O Si O O O O Si O Si O Si O O O O O O Si O O O Si O Si O Si Si O Si O Si Si O O Si O O O O O O O Si O Si O O O O O O O O O Hf Hf Hf O O O Hf O Hf O Hf O Hf Hf Hf O O O Hf O O Hf Hf O O Hf Hf O O O Hf O O Hf O O Hf O O O O O Hf Hf O O Hf O O Hf O O Hf Hf O O O O O O O O O O O Hf O O O O O Hg Hg O O Hg O Hg O Hg Hg Hg O Hg Hg Hg Hg O O O O O Hg", "tags": "000110000011010101110110011001011111011101001111100011011110010010101010121212222212222122112112112121211122111211212122112212222111211211211122111111111111111111111111", "positions_angstrom": [[0.76, 0.581, 5.724], [4.452, 4.374, 7.89], [8.65, 3.185, 6.613], [3.233, 5.546, 11.074], [0.595, 4.573, 12.164], [4.683, 7.5, 6.423], [5.706, 1.906, 5.816], [0.191, 9.733, 6.43], [2.17, 0.05, 5.071], [8.631, 1.666, 6.024], [4.153, 8.933, 12.213], [2.549, 6.624, 9.983], [9.533, 9.768, 7.573], [2.324, 0.96, 14.815], [4.379, 6.017, 5.81], [0.358, 3.078, 11.551], [1.183, 1.844, 6.649], [0.798, 0.407, 11.099], [0.135, 4.681, 13.692], [9.497, 1.976, 14.561], [5.341, 3.475, 5.552], [5.691, 10.232, 9.24], [3.732, 7.479, 14.765], [3.704, 10.429, 7.326], [3.813, 7.754, 7.779], [9.978, 1.254, 13.206], [2.128, 5.098, 12.133], [9.352, 4.511, 7.217], [2.787, 3.875, 5.913], [3.537, 1.106, 13.695], [4.206, 8.718, 5.433], [1.738, 2.075, 15.901], [10.054, 10.001, 9.074], [0.283, 6.854, 15.576], [0.239, 2.601, 15.396], [4.888, 1.102, 14.619], [7.197, 1.58, 5.273], [5.753, 8.753, 12.564], [3.576, 3.401, 8.912], [4.03, 8.56, 10.616], [8.646, 0.603, 7.266], [3.677, 4.196, 10.299], [1.56, 3.396, 6.86], [2.054, 3.38, 8.406], [3.157, 8.049, 9.295], [8.212, 2.95, 14.451], [0.244, 6.846, 10.149], [10.256, 1.557, 11.626], [2.037, 9.22, 9.25], [7.62, 7.162, 7.572], [9.89, 1.242, 5.031], [4.726, 0.668, 8.356], [6.493, 7.795, 13.68], [8.853, 1.54, 10.831], [8.622, 8.436, 7.569], [0.708, 9.608, 10.118], [7.368, 6.892, 9.142], [3.997, 1.856, 9.25], [3.29, 8.072, 13.302], [9.582, 4.357, 8.813], [0.354, 4.46, 6.581], [10.34, 5.675, 11.191], [4.675, 0.869, 5.096], [4.265, 4.461, 6.265], [6.842, 3.983, 11.614], [3.661, 10.243, 5.701], [0.165, 6.934, 8.636], [8.454, 5.859, 6.988], [4.548, 6.085, 11.81], [5.608, 1.663, 7.433], [7.386, 6.64, 12.99], [6.298, 7.531, 6.685], [10.445, 3.212, 19.328], [6.58, 1.518, 24.967], [8.893, 0.742, 15.536], [5.142, 1.517, 23.441], [6.13, 1.39, 19.593], [10.397, 5.012, 23.437], [6.254, 10.266, 23.154], [9.025, 5.011, 24.905], [3.728, 6.772, 22.962], [10.392, 1.516, 23.438], [5.275, 5.046, 17.01], [5.139, 8.518, 23.447], [3.726, 10.27, 22.959], [7.727, 10.265, 24.539], [8.986, 3.257, 22.954], [3.577, 6.741, 20.787], [7.73, 6.764, 24.54], [7.73, 3.262, 24.537], [7.622, 8.538, 21.259], [7.512, 8.79, 14.513], [3.769, 8.522, 24.919], [0.778, 5.158, 19.336], [1.073, 4.942, 17.391], [8.98, 6.767, 22.955], [3.474, 10.249, 20.836], [8.757, 10.283, 20.839], [1.328, 8.517, 24.966], [10.148, 5.018, 21.253], [2.477, 6.767, 24.544], [8.898, 3.205, 20.752], [6.263, 3.265, 23.146], [10.14, 8.551, 21.302], [2.457, 4.787, 20.395], [3.789, 3.321, 20.853], [1.014, 3.264, 23.146], [6.586, 5.013, 24.967], [0.924, 1.319, 19.348], [7.734, 2.708, 18.866], [5.681, 1.119, 17.319], [2.479, 3.264, 24.54], [4.784, 7.14, 19.265], [2.606, 3.424, 15.739], [1.006, 6.766, 23.153], [4.87, 8.514, 21.368], [1.004, 10.268, 23.153], [8.689, 6.737, 20.769], [2.475, 10.268, 24.543], [9.021, 8.516, 24.91], [7.382, 10.207, 19.265], [1.243, 5.141, 15.424], [3.77, 1.517, 24.916], [3.735, 3.263, 22.958], [6.228, 8.547, 19.794], [6.255, 6.767, 23.156], [1.333, 5.014, 24.966], [10.391, 8.517, 23.439], [5.146, 5.014, 23.443], [10.128, 6.846, 19.332], [7.734, 4.874, 20.541], [10.188, 1.431, 21.227], [8.976, 10.267, 22.952], [4.797, 5.081, 21.357], [4.904, 1.45, 21.323], [6.581, 8.516, 24.97], [2.449, 1.713, 20.603], [2.357, 8.454, 21.168], [1.328, 1.52, 24.968], [7.618, 1.546, 21.064], [0.921, 8.509, 19.736], [2.132, 10.09, 19.274], [3.774, 5.015, 24.912], [9.02, 1.511, 24.912], [7.479, 7.134, 19.167], [5.35, 7.231, 14.676], [6.442, 5.061, 18.791], [7.856, 4.801, 13.698], [1.542, 1.543, 17.405], [3.67, 10.444, 12.538], [9.223, 7.854, 15.055], [4.865, 10.193, 19.408], [8.445, 1.677, 17.332], [2.952, 6.097, 15.045], [4.461, 10.026, 16.804], [7.346, 0.551, 9.999], [3.521, 6.206, 17.519], [4.922, 3.026, 19.275], [8.119, 3.991, 10.065], [5.145, 3.102, 12.168], [6.827, 0.525, 14.796], [6.028, 6.446, 10.489], [0.335, 8.258, 10.984], [3.449, 8.4, 16.091], [3.394, 2.501, 12.91], [10.121, 10.21, 19.257], [2.124, 6.916, 19.145], [4.802, 3.007, 16.683]]}, "structure_after_r2SCAN": {"cell_angstrom": [10.5, 10.5, 30.0], "elements": "Si O O Si Si Si Si O O Si Si O Si O O O O O O Si O O Si O O O O Si O Si O Si O O O O O O Si O O O Si O Si O Si Si O Si O Si Si O O Si O O O O O O O Si O Si O O O O O O O O O Hf Hf Hf O O O Hf O Hf O Hf O Hf Hf Hf O O O Hf O O Hf Hf O O Hf Hf O O O Hf O O Hf O O Hf O O O O O Hf Hf O O Hf O O Hf O O Hf Hf O O O O O O O O O O O Hf O O O O O Hg Hg O O Hg O Hg O Hg Hg Hg O Hg Hg Hg Hg O O O O O Hg", "tags": "000110000011010101110110011001011111011101001111100011011110010010101010121212222212222122112112112121211122111211212122112212222111211211211122111111111111111111111111", "positions_angstrom": [[0.76, 0.581, 5.724], [4.452, 4.374, 7.89], [8.65, 3.185, 6.613], [3.278, 5.476, 11.153], [0.659, 4.484, 12.068], [4.683, 7.5, 6.423], [5.706, 1.906, 5.816], [0.191, 9.733, 6.43], [2.17, 0.05, 5.071], [8.631, 1.666, 6.024], [4.308, 8.765, 12.136], [2.506, 6.609, 10.098], [9.533, 9.768, 7.573], [2.59, 0.764, 14.596], [4.379, 6.017, 5.81], [0.491, 3.028, 11.364], [1.183, 1.844, 6.649], [0.87, 0.373, 11.039], [0.088, 4.474, 13.558], [9.606, 1.776, 14.463], [5.341, 3.475, 5.552], [5.696, 10.232, 9.229], [3.718, 7.358, 14.675], [3.704, 10.429, 7.326], [3.813, 7.754, 7.779], [9.86, 1.264, 12.967], [2.2, 5.004, 12.224], [9.352, 4.511, 7.217], [2.787, 3.875, 5.913], [3.754, 1.004, 13.469], [4.206, 8.718, 5.433], [1.976, 1.86, 15.687], [10.119, 9.947, 9.048], [0.482, 6.655, 15.358], [0.455, 2.309, 15.177], [5.197, 1.2, 14.224], [7.197, 1.58, 5.273], [5.892, 8.526, 12.512], [3.574, 3.391, 8.907], [4.208, 8.377, 10.536], [8.646, 0.603, 7.266], [3.672, 4.192, 10.28], [1.56, 3.396, 6.86], [2.054, 3.38, 8.406], [3.205, 8.008, 9.292], [8.344, 2.772, 14.658], [0.559, 6.793, 10.071], [10.315, 1.548, 11.442], [2.161, 9.233, 9.291], [7.62, 7.162, 7.572], [9.89, 1.242, 5.031], [4.726, 0.668, 8.356], [6.559, 7.599, 13.705], [8.999, 1.562, 10.506], [8.622, 8.436, 7.569], [0.776, 9.564, 10.092], [7.369, 6.924, 9.141], [3.999, 1.854, 9.242], [3.368, 7.925, 13.167], [9.582, 4.357, 8.813], [0.354, 4.46, 6.581], [10.542, 5.624, 11.072], [4.675, 0.869, 5.096], [4.265, 4.461, 6.265], [7.08, 3.766, 11.755], [3.661, 10.243, 5.701], [0.39, 6.931, 8.561], [8.454, 5.859, 6.988], [4.643, 5.96, 11.824], [5.608, 1.663, 7.433], [7.388, 6.372, 13.08], [6.298, 7.531, 6.685], [10.693, 2.718, 19.054], [6.843, 1.022, 24.665], [9.131, 0.406, 15.293], [5.405, 1.021, 23.14], [6.406, 0.918, 19.337], [10.661, 4.517, 23.135], [6.518, 9.77, 22.853], [9.288, 4.515, 24.604], [3.992, 6.277, 22.66], [10.655, 1.021, 23.136], [5.566, 4.68, 16.622], [5.403, 8.023, 23.145], [3.99, 9.774, 22.657], [7.991, 9.77, 24.237], [9.25, 2.761, 22.652], [3.853, 6.24, 20.485], [7.993, 6.269, 24.238], [7.994, 2.766, 24.235], [7.881, 8.051, 20.951], [7.631, 8.568, 14.496], [4.032, 8.026, 24.617], [1.0, 4.666, 19.065], [1.029, 4.54, 17.093], [9.244, 6.271, 22.653], [3.743, 9.751, 20.532], [9.037, 9.79, 20.542], [1.591, 8.022, 24.664], [10.417, 4.532, 20.949], [2.741, 6.271, 24.242], [9.152, 2.722, 20.479], [6.526, 2.769, 22.844], [10.414, 8.084, 20.991], [2.724, 4.278, 20.05], [4.045, 2.833, 20.56], [1.277, 2.769, 22.844], [6.849, 4.517, 24.665], [1.192, 0.847, 19.082], [7.974, 2.265, 18.631], [5.915, 0.7, 16.994], [2.742, 2.769, 24.239], [5.058, 6.647, 18.962], [2.783, 3.239, 15.506], [1.27, 6.271, 22.851], [5.132, 8.029, 21.049], [1.268, 9.772, 22.851], [8.953, 6.26, 20.49], [2.738, 9.772, 24.241], [9.284, 8.021, 24.608], [7.652, 9.737, 18.968], [1.357, 4.869, 15.214], [4.034, 1.022, 24.614], [3.999, 2.768, 22.656], [6.499, 8.069, 19.484], [6.518, 6.272, 22.854], [1.597, 4.518, 24.665], [10.655, 8.022, 23.137], [5.41, 4.518, 23.141], [10.393, 6.374, 19.071], [7.999, 4.399, 20.294], [10.458, 0.933, 20.923], [9.24, 9.772, 22.651], [5.054, 4.591, 21.046], [5.17, 0.954, 21.017], [6.844, 8.02, 24.668], [2.722, 1.217, 20.319], [2.619, 7.946, 20.828], [1.591, 1.024, 24.666], [7.884, 1.048, 20.796], [1.188, 8.026, 19.41], [2.408, 9.617, 18.96], [4.037, 4.52, 24.61], [9.284, 1.016, 24.61], [7.75, 6.646, 18.866], [5.36, 7.214, 14.712], [6.686, 4.621, 18.529], [7.925, 4.596, 13.893], [1.851, 1.231, 17.16], [3.896, 10.295, 12.374], [9.392, 7.652, 14.961], [5.128, 9.724, 19.082], [8.756, 1.208, 17.152], [3.064, 5.908, 14.908], [4.463, 9.774, 16.631], [7.386, 0.579, 9.897], [3.767, 5.635, 17.271], [5.208, 2.565, 18.984], [8.181, 4.022, 10.125], [5.286, 3.014, 12.086], [6.932, 0.188, 14.69], [6.086, 6.328, 10.475], [0.45, 8.202, 10.928], [3.291, 8.304, 15.915], [3.484, 2.35, 12.62], [10.396, 9.732, 18.941], [2.394, 6.399, 18.794], [5.303, 2.652, 16.407]]}, "run_times": ["melt and quench of 2 cells with the learned potential PET-MAD, 64 runs (168 atoms): 2,185 to 7,542 s each on 4 vCPUs (AMD EPYC, Intel Xeon).", "r²SCAN relaxation, 117 runs (168 atoms): 182 to 1,627 s each on 16 vCPUs (AMD EPYC, Intel Xeon).", "HSE06 single point, 3 runs (168 atoms): 560 to 1,955 s each on 16 vCPUs (AMD EPYC, Intel Xeon)."]}